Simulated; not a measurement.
{"formula": "Bi2Ge3O9", "space_group": "P6_3/m", "property": "spin–orbit splittings at the band edges", "method": {"name": "r²SCAN with spin–orbit coupling", "program": "dft", "known_error": "In our tests on 11 semiconductors with no atom heavier than tellurium, r²SCAN's split-off energies were typically 5% under the measured ones (in Carrier and Wei, arXiv:cond-mat/0403409), while its gaps are usually too narrow, and its spin splittings have had only one test against measurement (Sakano et al., arXiv:1205.3005)."}, "notes": ["The bands, and so the gap, were made self-consistent with spin–orbit coupling, with no atom moved.", "The crystal has an inversion, which with time reversal keeps every level twofold, so no band's spins are split.", "The remaining notes are on the crystal's structure and ground state.", "With spin–orbit coupling a gap in r²SCAN is usually too narrow, so it needn't be nearer the real one than the gap without."], "structure": {"cell": {"a": 7.002, "c": 9.903}, "sites": [["Bi", "4f", "1/3", "2/3", 0.0265], ["Ge", "6h", 0.2915, 0.0746, 0.25], ["O", "6h", 0.0663, 0.7999, 0.25], ["O", "12i", 0.0787, 0.6507, 0.603]], "relaxed_in": "r²SCAN", "starting_structure": "a measured one from the Crystallography Open Database"}, "values": {"r²SCAN_gap_without_the_coupling_eV": 3.71, "r²SCAN_gap_with_the_coupling_eV": 3.56, "valence_top_at": "Γ", "conduction_bottom_at": "Γ", "valence_spin_splitting_meV": 0, "valence_spin_splitting_coefficient_α_eV_Å": 0, "conduction_spin_splitting_meV": 0, "conduction_spin_splitting_coefficient_α_eV_Å": 0}, "ground_state": {"method": "r²SCAN", "program": "dft", "energy_above_hull_meV_per_atom": 21, "magnetic_order": "none"}, "notes_on_the_results": {"notes": ["Without the coupling, neither edge is a threefold level that lies clear of the other bands, so no split-off energy is given.", "The remaining notes are on the crystal's structure and ground state.", "Without spin–orbit coupling, a wide gap in r²SCAN of an oxide of Bi is typically within about 10% of the measured edge of absorption."]}, "run_times": {"this_property": ["r²SCAN+SOC single point with band energies (28 atoms, 48 k-points, with a search for the band edges): 7.9 min on 16 vCPUs (Intel Xeon)."]}}